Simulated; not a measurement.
{"material": "amorphous SiO₂/largely crystalline HfO₂ with an oxide layer of 50% Ge and 50% La, at 3.6×10¹⁴ cations/cm²", "family": "thinner and thicker dipole layers between amorphous silica and largely crystalline hafnia", "design": {"dopant": "La", "codopant": "Ge", "share": 50, "cations": 4}, "added_cations_1e14_per_cm2": {"Ge": 1.81, "La": 1.81}, "method": "Learned potentials made this structure. NEP89 quenched the two films, and PET-MAD relaxed them, and then, with every mass set to 25 u, melted the middle of the stack at 5000 K, held it at 3200 K for 4.5 ps, cooled it to 1400 K in 9 ps and then to 100 K, and relaxed it. r²SCAN at 500 eV (PAW, Γ point, dipole correction) then relaxed it for up to 12 steps, towards 0.12 eV/Å. Atoms tagged 0 stayed where the potentials put them, and those tagged 2 moved as one body. The undoped stacks' and crystalline oxides' values were calculated beforehand in the DFT code, with the same PAW files. A threshold shift is the vacuum step of a blank, which is the same stack with a layer of HfO₂, less this stack's. The blank's layer has as many cations as this one. What HSE06 adds to the blank is taken from a blank with eight. No cell was tested for whether bonds still join the silica to the hafnia.", "check_against_measurements": "At this dose the method failed its check. With La, Al and Y, mean shifts from the blank were 0.165 V off, where predicting no shift gives 0.166, though the three came out in the measured order. From the stack with no layer, which wasn't the check's zero, they were 0.05 V off. The measured values were interpolated or scaled from other doses, and the other elements and quantities are unchecked at this one. No measured shift was compared for Ge. Measured with La alone, in other stacks: −55 mV for each 10¹⁴/cm² (Suarez-Segovia et al., IEEE Electron Device Letters), and −0.35 V from a cap of unknown dose (Sato et al., VLSI Symposium 2008).", "limits": "There is no silicon channel, gate metal or fixed charge, and the layer was put at the interface by hand. The potentials have no explicit long-range electrostatics. PET-MAD's energies favour large dipoles more than r²SCAN's do, so it probably exaggerates differences between layers. The slab's free faces can set its gap. The melt's height is fixed by an assumed volume for each oxide, which the added thickness mostly repeats.", "note": "This is one small glass. Its step scatters from glass to glass by 0.6 to 1.2 V, depending on the layer, so only the mean of many is a prediction. A state's shares are as the DFT code divides it among the atoms, and another division would give other shares.", "zero_of_the_shifts": "The blank only adds HfO₂ to HfO₂, which should shift nothing, yet its vacuum step lies 0.21 ± 0.05 V from that of the stack with no layer, for an unknown cause. So the zero of these shifts is unsure by about that much, and those from the blank were mostly more negative than the measured ones.", "threshold_shift_of_all_cells_V": {"mean": -0.225, "standard_error": 0.069, "cells": 127, "mean_from_the_stack_with_no_layer": -0.007}, "r2SCAN": {"vacuum_step_hafnia_less_silica_eV": -1.528, "slab_gap_eV": 3.867, "highest_filled_state_shares": {"Si": 0.01, "O": 0.96, "Hf": 0.03, "Ge": 0.0, "La": 0.01}, "lowest_empty_state_shares": {"Si": 0.01, "O": 0.51, "Hf": 0.21, "Ge": 0.26, "La": 0.01}, "threshold_shift_V": -0.687, "largest_force_left_eV_per_angstrom": 0.115, "dopants": {"Ge": {"effective_coordination_number": 4.04, "oxygen_bond_angstrom": 1.793, "share_of_its_oxygens_on_Si": 0.56, "share_of_its_oxygens_on_Hf": 0.67}, "La": {"effective_coordination_number": 5.11, "oxygen_bond_angstrom": 2.396, "share_of_its_oxygens_on_Si": 0.75, "share_of_its_oxygens_on_Hf": 0.62}}, "Si_O_Si_bridges": 37, "oxygens_on_one_Si": 22, "O_O_bonds": 0}, "structure_from_the_learned_potentials": {"cell_angstrom": [10.5, 10.5, 28.0], "elements": "Si O Si Si Si O O Si O O Si O O O O O Si O Si O O O O Si O Si Si O O O O Si O O O Si Si Si O O O Si Si Si Si O Si O O O O O O Si O O Si O O O O O O O O O Si O O Si O O Hf Hf O O O O Hf O Hf O O O O O O O Hf O O O O Hf Hf O O O Hf Hf O O Hf Hf O O O Hf O O O O O O O Hf Hf O Hf O O O O O O O O Hf O Hf O Hf Hf O O Hf O Hf O Hf O Hf Hf O Ge O O Ge O O La La O O O", "tags": "00010100000110000111010101100011010000111011011010101100001101001110101121222121112211121121222212212221221122112221221111221112121121122122111111111111111", "positions_angstrom": [[4.517, 4.554, 6.2], [3.075, 4.313, 6.894], [4.161, 9.939, 6.218], [6.385, 8.386, 12.04], [8.043, 7.101, 6.283], [4.17, 0.825, 10.269], [4.951, 3.144, 5.544], [3.866, 0.668, 8.698], [1.1, 3.578, 8.56], [8.564, 9.489, 8.649], [5.426, 1.963, 6.561], [7.982, 0.953, 10.609], [9.241, 2.254, 13.823], [9.339, 2.092, 8.289], [1.422, 2.11, 6.453], [8.844, 5.83, 5.687], [1.598, 0.598, 7.034], [5.717, 7.555, 16.912], [3.842, 1.363, 11.778], [6.78, 9.119, 10.641], [9.036, 8.365, 6.345], [4.036, 4.934, 11.413], [6.899, 2.22, 7.126], [10.486, 7.412, 14.496], [2.257, 0.732, 8.512], [5.441, 5.703, 11.22], [8.134, 9.935, 10.162], [7.51, 6.721, 7.781], [4.508, 1.939, 7.915], [8.569, 0.456, 6.392], [9.806, 6.551, 10.819], [9.397, 7.819, 11.745], [5.689, 4.797, 7.307], [1.207, 6.374, 14.542], [2.621, 10.382, 5.998], [6.006, 6.187, 8.079], [9.541, 4.578, 6.402], [8.461, 1.982, 6.907], [1.448, 4.919, 11.666], [5.808, 5.881, 9.648], [9.354, 9.247, 11.038], [9.264, 9.726, 7.182], [2.812, 4.217, 12.19], [2.447, 5.49, 15.018], [1.624, 3.633, 7.007], [3.575, 1.134, 15.398], [9.143, 3.196, 15.121], [5.227, 0.574, 5.746], [5.31, 7.219, 11.786], [0.638, 4.596, 6.143], [2.81, 2.64, 11.789], [5.017, 7.252, 7.359], [10.422, 7.998, 12.965], [5.215, 6.461, 15.798], [9.304, 4.631, 8.036], [4.519, 5.859, 5.209], [5.155, 7.275, 5.732], [0.322, 10.137, 7.226], [6.596, 4.913, 12.059], [5.968, 9.293, 13.276], [6.736, 7.377, 5.348], [1.623, 7.546, 17.062], [4.384, 8.617, 5.311], [4.37, 9.854, 7.857], [7.86, 7.548, 12.395], [9.707, 3.621, 10.483], [2.115, 0.969, 16.044], [8.979, 3.137, 5.885], [2.908, 4.492, 13.806], [10.008, 3.449, 8.921], [3.526, 0.163, 12.778], [0.081, 8.772, 15.353], [3.728, 2.888, 21.27], [2.116, 6.664, 18.68], [8.971, 1.477, 20.785], [3.73, 1.515, 22.745], [1.98, 4.005, 20.968], [7.283, 0.059, 19.036], [0.229, 2.891, 21.266], [5.522, 2.577, 17.114], [5.096, 0.448, 14.11], [9.072, 6.705, 14.762], [5.476, 1.477, 20.784], [3.726, 6.775, 22.716], [9.202, 4.693, 12.806], [10.414, 2.708, 19.005], [7.362, 2.61, 18.95], [1.983, 9.262, 20.956], [7.246, 9.138, 17.583], [0.361, 0.126, 18.913], [7.228, 4.336, 22.789], [9.027, 4.802, 17.392], [3.725, 4.333, 22.791], [0.231, 8.145, 21.237], [5.476, 5.484, 22.354], [8.976, 4.003, 20.974], [0.76, 1.07, 15.235], [3.734, 9.571, 22.775], [8.981, 0.221, 22.362], [0.265, 8.949, 17.416], [5.476, 4.003, 20.978], [0.23, 4.336, 22.783], [7.231, 8.142, 21.241], [3.836, 3.634, 17.457], [0.227, 6.775, 22.708], [5.474, 6.73, 20.762], [3.692, 0.205, 19.032], [9.031, 6.362, 18.678], [5.485, 9.26, 20.959], [1.98, 6.735, 20.758], [5.418, 5.049, 16.68], [3.709, 5.315, 18.582], [7.225, 1.517, 22.746], [0.232, 9.573, 22.775], [0.23, 1.516, 22.736], [8.993, 1.251, 18.629], [3.732, 8.143, 21.238], [7.225, 6.776, 22.717], [7.197, 3.871, 17.314], [3.789, 7.804, 19.157], [7.729, 4.092, 15.07], [8.917, 7.77, 17.32], [8.972, 6.732, 20.759], [7.235, 9.572, 22.78], [7.07, 5.339, 18.73], [0.528, 5.364, 18.662], [8.969, 10.273, 17.086], [1.98, 5.484, 22.347], [7.085, 7.86, 19.151], [7.225, 2.889, 21.272], [8.833, 2.399, 16.615], [7.722, 5.719, 13.743], [8.978, 5.483, 22.349], [3.666, 6.507, 15.384], [6.113, 6.518, 14.51], [5.483, 0.221, 22.363], [1.984, 1.479, 20.783], [0.354, 3.852, 17.378], [8.98, 9.26, 20.957], [1.984, 0.221, 22.361], [1.981, 10.224, 17.117], [5.467, 1.092, 18.594], [5.396, 6.553, 18.721], [0.221, 7.851, 19.172], [2.058, 0.725, 18.818], [2.25, 4.602, 16.409], [3.971, 2.744, 19.163], [10.245, 4.976, 11.485], [0.007, 3.955, 15.398], [2.085, 2.158, 17.405], [7.481, 2.468, 12.226], [9.202, 0.138, 14.665], [5.215, 1.898, 12.529], [5.811, 10.345, 16.97], [6.98, 1.057, 14.234]]}, "structure_after_r2SCAN": {"cell_angstrom": [10.5, 10.5, 28.0], "elements": "Si O Si Si Si O O Si O O Si O O O O O Si O Si O O O O Si O Si Si O O O O Si O O O Si Si Si O O O Si Si Si Si O Si O O O O O O Si O O Si O O O O O O O O O Si O O Si O O Hf Hf O O O O Hf O Hf O O O O O O O Hf O O O O Hf Hf O O O Hf Hf O O Hf Hf O O O Hf O O O O O O O Hf Hf O Hf O O O O O O O O Hf O Hf O Hf Hf O O Hf O Hf O Hf O Hf Hf O Ge O O Ge O O La La O O O", "tags": "00010100000110000111010101100011010000111011011010101100001101001110101121222121112211121121222212212221221122112221221111221112121121122122111111111111111", "positions_angstrom": [[4.517, 4.554, 6.2], [3.075, 4.313, 6.894], [4.161, 9.939, 6.218], [6.684, 8.256, 12.115], [8.043, 7.101, 6.283], [4.251, 0.715, 10.257], [4.951, 3.144, 5.544], [3.866, 0.668, 8.698], [1.1, 3.578, 8.56], [8.564, 9.489, 8.649], [5.426, 1.963, 6.561], [8.252, 0.881, 10.636], [9.658, 2.162, 13.712], [9.339, 2.092, 8.289], [1.422, 2.11, 6.453], [8.844, 5.83, 5.687], [1.598, 0.598, 7.034], [6.137, 7.371, 16.84], [4.121, 1.2, 11.81], [6.992, 9.071, 10.75], [9.036, 8.365, 6.345], [4.379, 4.752, 11.471], [6.899, 2.22, 7.126], [10.86, 7.332, 14.404], [2.257, 0.732, 8.512], [5.725, 5.608, 11.239], [8.325, 9.862, 10.202], [7.51, 6.721, 7.781], [4.508, 1.939, 7.915], [8.569, 0.456, 6.392], [10.157, 6.454, 10.762], [9.715, 7.725, 11.667], [5.689, 4.797, 7.307], [1.574, 6.289, 14.476], [2.621, 10.382, 5.998], [6.006, 6.187, 8.079], [9.541, 4.578, 6.402], [8.461, 1.982, 6.907], [1.788, 4.743, 11.54], [5.895, 5.864, 9.646], [9.605, 9.136, 10.943], [9.264, 9.726, 7.182], [3.112, 4.058, 12.19], [2.789, 5.38, 14.988], [1.624, 3.633, 7.007], [4.007, 1.156, 15.402], [9.582, 3.107, 15.006], [5.227, 0.574, 5.746], [5.597, 7.101, 11.864], [0.638, 4.596, 6.143], [3.095, 2.473, 11.879], [5.017, 7.252, 7.359], [10.762, 7.918, 12.872], [5.602, 6.291, 15.725], [9.304, 4.631, 8.036], [4.519, 5.859, 5.209], [5.155, 7.275, 5.732], [0.322, 10.137, 7.226], [6.974, 4.846, 11.974], [6.335, 9.124, 13.401], [6.736, 7.377, 5.348], [2.066, 7.379, 16.974], [4.384, 8.617, 5.311], [4.37, 9.854, 7.857], [8.192, 7.431, 12.343], [9.809, 3.596, 10.497], [2.536, 0.876, 15.992], [8.979, 3.137, 5.885], [3.186, 4.353, 13.79], [10.008, 3.449, 8.921], [3.885, 0.004, 12.842], [0.516, 8.68, 15.267], [4.19, 2.665, 21.178], [2.555, 6.457, 18.579], [9.433, 1.254, 20.693], [4.192, 1.292, 22.653], [2.442, 3.782, 20.876], [7.716, -0.16, 18.96], [0.691, 2.668, 21.174], [5.981, 2.4, 17.029], [5.507, 0.338, 14.12], [9.425, 6.678, 14.699], [5.938, 1.254, 20.692], [4.188, 6.552, 22.624], [9.657, 4.647, 12.841], [10.842, 2.503, 18.916], [7.818, 2.399, 18.849], [2.445, 9.039, 20.864], [7.693, 8.95, 17.498], [0.829, -0.081, 18.839], [7.69, 4.113, 22.697], [9.458, 4.632, 17.323], [4.187, 4.11, 22.699], [0.693, 7.922, 21.145], [5.938, 5.26, 22.262], [9.439, 3.78, 20.882], [1.186, 1.014, 15.19], [4.196, 9.348, 22.683], [9.443, -0.002, 22.27], [0.723, 8.78, 17.326], [5.938, 3.78, 20.886], [0.692, 4.113, 22.691], [7.693, 7.919, 21.149], [4.27, 3.428, 17.35], [0.689, 6.552, 22.616], [5.936, 6.507, 20.67], [4.145, 0.012, 18.912], [9.464, 6.187, 18.589], [5.947, 9.037, 20.867], [2.442, 6.512, 20.666], [5.836, 4.864, 16.559], [4.156, 5.113, 18.477], [7.687, 1.294, 22.654], [0.694, 9.35, 22.683], [0.692, 1.294, 22.644], [9.432, 1.057, 18.559], [4.194, 7.92, 21.146], [7.687, 6.553, 22.625], [7.631, 3.695, 17.212], [4.231, 7.594, 19.069], [8.154, 3.982, 14.986], [9.379, 7.603, 17.239], [9.434, 6.509, 20.667], [7.697, 9.349, 22.688], [7.488, 5.13, 18.634], [0.961, 5.163, 18.59], [9.405, 10.114, 17.012], [2.442, 5.26, 22.255], [7.552, 7.642, 19.055], [7.688, 2.666, 21.18], [9.291, 2.255, 16.478], [8.118, 5.632, 13.684], [9.44, 5.26, 22.257], [4.053, 6.354, 15.32], [6.487, 6.372, 14.433], [5.945, -0.002, 22.271], [2.446, 1.256, 20.691], [0.771, 3.673, 17.294], [9.442, 9.037, 20.865], [2.446, -0.002, 22.268], [2.423, 10.081, 16.995], [5.924, 0.905, 18.493], [5.83, 6.352, 18.636], [0.68, 7.657, 19.08], [2.509, 0.54, 18.733], [2.645, 4.476, 16.376], [4.441, 2.551, 19.06], [10.588, 4.883, 11.437], [0.431, 3.873, 15.312], [2.492, 2.009, 17.387], [7.798, 2.405, 12.206], [9.624, 0.071, 14.612], [5.545, 1.726, 12.467], [6.279, 10.18, 16.847], [7.375, 0.981, 14.161]]}, "run_times": ["melt and quench of 2 cells with the learned potential PET-MAD, 64 runs (155 atoms): 2,180 to 5,433 s each on 4 vCPUs (AMD EPYC, Intel Xeon).", "r²SCAN relaxation, 128 runs (155 atoms): 104 to 811 s each on 16 vCPUs (AMD EPYC, Intel Xeon).", "HSE06 single point, 4 runs (155 atoms): 494 to 588 s each on 16 vCPUs (AMD EPYC)."]}